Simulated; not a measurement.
{"formula": "K3Pd3P2", "space_group": "R-3m", "property": "plasma frequency and Fermi velocity", "method": {"name": "r²SCAN", "program": "The DFT code and BoltzTraP2 26.3.1", "known_error": "In our tests on 28 metals, its plasma frequencies missed the measured ones by 13% in the median and were mostly too high, most of all in the magnets Fe and FeSn, at 1.7 and 2.6 times the measured."}, "notes": ["BoltzTraP2 interpolated the bands from 366 irreducible k-points. The sums over the Fermi surface are at 300 K, without spin–orbit coupling. The plasma frequency is Drude's, unscreened. All electrons are taken to have one mean free path λ, which isn't calculated. Correlations that make electrons heavier are left out."], "structure": {"cell": {"a": 5.705, "c": 20.215}, "sites": [["K", "3a", 0, 0, 0], ["K", "6c", 0, 0, 0.4119], ["Pd", "9d", 0.5, 0, 0.5], ["P", "6c", 0, 0, 0.2488]], "relaxed_in": "r²SCAN", "starting_structure": "a calculated one, made by putting other elements into a structure from the Materials Project or the Crystallography Open Database and relaxing it with the learned potential PET-OMat"}, "values": {"plasma_frequency_eV": 1.93, "rms_fermi_velocity_1e5_m_per_s": 2.73, "resistivity_times_mean_free_path_1e-16_ohm_m2": 38.1, "lowest_plasma_frequency_eV": 1.88, "highest_plasma_frequency_eV": 1.95, "resistivity_times_mean_free_path_along_best_axis_1e-16_ohm_m2": 35.0, "resistivity_times_mean_free_path_along_worst_axis_1e-16_ohm_m2": 39.8}, "ground_state": {"method": "r²SCAN", "program": "dft", "energy_above_hull_meV_per_atom": 0, "magnetic_order": "none"}, "notes_on_the_results": {"notes": ["The plasma frequency is 1.95 eV in the ab plane and 1.88 along c, with a root mean square of 1.93. On their own k-mesh, these sums have 0.46 states per eV and atom at the Fermi level.", "The resistivity times λ is 39.8 × 10⁻¹⁶ Ω m² in the ab plane and 35.0 along c, with a harmonic mean of 38.1."]}, "run_times": {"this_property": ["r²SCAN single point with band energies (8 atoms, 245 k-points, bands at 55 k-points): 13 s on 4 vCPUs (Intel Xeon).", "r²SCAN single point with band energies, 4 runs (8 atoms, 245 k-points): from 9 s (bands at 144 k-points) to 22 s (bands at 320 k-points) on 16 vCPUs (Intel Xeon), summing to 57 s.", "BoltzTraP2, band interpolation and Boltzmann transport, 3 runs (8 atoms, 4 bands): from 2 s (55 irreducible k-points) to 3 s (366 irreducible k-points) on 4 vCPUs (AMD EPYC), summing to 8 s.", "Together these used 17 vCPU-minutes."]}}